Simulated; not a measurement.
{"formula": "NbNi9In2", "space_group": "P4/mmm", "property": "orbital make-up of the electronic states", "method": {"name": "r²SCAN, with Löwdin's projections of the states", "program": "our DFT code", "known_error": "In our tests on 61 crystals, our DFT code and VASP agreed within 0.05 eV on a centre and 1 point on a share nine times in ten, but another choice of orbitals often changes a share by 10 to 60% of itself, and typically moves a centre by 0.1 eV, or by 0.3 for an early metal's d and 0.7 for a metal's p."}, "notes": ["Our DFT code projects the states on free atoms' orbitals, made orthogonal by Löwdin's method, and our own script averages over energy, so counts and shares are approximate.", "A shell's centre is the mean energy of the middle 80% of its filled states, over all its element's atoms, and its marks are the means around their 10% and 90% points. Its count includes its share of the bonds, so a formally empty shell has one too.", "Energies are from the Fermi level, and states are counted down to −12 eV, or −17 for Nb 4d, In 5s and In 5p. A shell may have gaps between its marks, so its centre is a mean and needn't be a level. Weight in a distant band can pull a mark far out, and the centre too.", "Densities of states are of both spins, and are converged to about 5%, except beside narrow peaks and in dips. Those at the Fermi level are averaged over about 0.1 eV, so beside a steep edge they take in its tail.", "The rest of the states lies in shells that aren't named, such as most elements' outer s, or in no orbital, as between the atoms. Most metals' empty p shells aren't projected on, so their neighbours' counts and shares take in part of that weight.", "These states are calculated without spin–orbit coupling, which would split In 5p."], "caution": "The crystal's structure or ground state is in some doubt; see the notes after the results.", "values": {"filled_shells": {"Nb 4d": {"electrons_per_atom": 4.4, "centre_eV": -3.4, "lower_mark_eV": -5.1, "upper_mark_eV": -1.2}, "Ni 3d": {"electrons_per_atom": 8.9, "centre_eV": -1.81, "lower_mark_eV": -3.5, "upper_mark_eV": -0.6}, "In 5s": {"electrons_per_atom": 1.3, "centre_eV": -6.67, "lower_mark_eV": -9.1, "upper_mark_eV": -2.2}, "In 5p": {"electrons_per_atom": 2.5, "centre_eV": -4.02, "lower_mark_eV": -7.1, "upper_mark_eV": -1.6}}, "states_at_the_fermi_level_per_eV_per_atom": 0.54, "mean_states_per_eV_per_atom_in_ranges_from_the_fermi_level": {"−1.5 to 0 eV": 1.96, "−0.3 to 0 eV": 0.81, "0 to 0.3 eV": 0.31, "0 to 1.5 eV": 0.56}, "shares_at_the_fermi_level_percent": {"Ni 3d": 88, "In 5p": 3, "Nb 4d": 3, "In 5s": 1, "the rest": 6}, "states_at_the_fermi_level_per_eV_per_atom_of_its_element": {"Nb 4d": 0.17, "Ni 3d": 0.63, "In 5s": 0.047, "In 5p": 0.093}}, "structure": {"cell": {"a": 3.677, "c": 10.996}, "sites": [["Nb", "1a", 0, 0, 0], ["Ni", "1c", 0.5, 0.5, 0], ["Ni", "2e", 0, 0.5, 0.5], ["Ni", "2h", 0.5, 0.5, 0.3318], ["Ni", "4i", 0, 0.5, 0.1595], ["In", "2g", 0, 0, 0.3322]], "relaxed_in": "r²SCAN", "starting_structure": "a calculated one, made by putting other elements into a structure from the Materials Project or the Crystallography Open Database and relaxing it with the learned potential PET-OMat"}, "ground_state": {"method": "r²SCAN", "program": "our DFT code", "energy_above_hull_meV_per_atom": 19, "magnetic_order": "ferromagnetic", "kind_of_order_is_decided_in_this_method": false}, "notes_on_the_results": {"notes": ["Within 1.5 eV of the Fermi level the density of states, per eV and atom and averaged over about 0.1 eV, is highest (3.00) at −1.15 eV. Within 1.5 eV of the Fermi level it is lowest (0.21) at +0.25 eV.", "The remaining notes are on the crystal's structure and ground state.", "The magnetic order is undecided, since the lowest states are too close to rank with confidence. DFT often gives a metal weak moments that the real one lacks, so this one's may not be real."]}, "run_times": {"this_property": ["Our DFT code, r²SCAN single point with density of states (12 atoms, 400 k-points, 1,944-point k-mesh for the density of states, spin-polarised): 65 s on 16 vCPUs (AMD EPYC)."]}}